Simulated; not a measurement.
{"formula": "Ag", "space_group": "Fm-3m", "property": "the elastic constants, and the bulk, shear and Young's moduli", "method": {"name": "small strains, starting from the crystal as relaxed in rev-vdW-DF2", "program": "VASP 6.6.1", "run_in": "rev-vdW-DF2", "as_run": ["VASP strained the relaxed crystal, in rev-vdW-DF2."], "in_general": "The cell is strained slightly along each independent direction, its atoms are relaxed, and the elastic constants are read from the stresses, in the ground state's own method and magnetic order. The moduli are Hill's means for a dense polycrystal at 0 K. They say how a perfect crystal gives at first, and nothing of when it yields or breaks. Our DFT code, VASP or ABINIT gives the forces and stresses, and our own scripts fit the constants to them. Outside our DFT code they also relax the atoms, and they correct VASP's stress for its cutoff."}, "notes": ["VASP strained the relaxed crystal, in rev-vdW-DF2."], "structure": {"cell": {"a": 4.103}, "sites": [["Ag", "4a", 0, 0, 0]], "relaxed_in": "rev-vdW-DF2", "starting_structure": "a measured one from the Crystallography Open Database"}, "values": {"bulk_modulus_in_GPa": 104, "shear_modulus_in_GPa": 30, "Young's_modulus_in_GPa": 83}, "notes_on_the_results": {"notes": ["Elastic constants in GPa (atoms relaxed under strains of about 2%): C₁₁ = 125, C₁₂ = 92.9, C₄₄ = 46.2.", "A polycrystal, by Hill's mean: bulk modulus 104 GPa, shear modulus 30.4 GPa, Young's modulus 83.0 GPa, Poisson's ratio 0.37."]}, "run_times": {"this_calculation": ["The learned potential PET-OMat, finite-difference Hessian to precondition DFT's relaxation, 2 runs (1 atom): 1 s each on 4 vCPUs (AMD EPYC).", "VASP, rev-vdW-DF2 relaxation in a fixed cell for the elastic constants, 2 runs (1 atom, 28×28×28 k-mesh, 1 step): 1.8 min each on 16 vCPUs (Intel Xeon).", "Together these used 58 vCPU-minutes."]}}